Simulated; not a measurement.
{"formula": "Ca2(Se2O5)(SeO3)", "space_group": "P-1", "property": "point defect", "of": {"defect": "Ni on Ca's site", "site": ["Ca", "2i", 0.258, 0.5442, 0.6525]}, "method": {"name": "r²SCAN supercell at one k-point, searched from several starting structures in PBEsol, corrected for its size, and set against HSE06's band edges", "program": "VASP 6.6.1, with our DFT code for the band edges and the permittivity, and pydefect 0.10.1 for the correction", "known_error": "Twenty-nine levels of Ti to Cu, nearly all in tetrahedral semiconductors, were 0.2 eV from measured ones on average, but both in gaps of over 3.5 eV were 0.8 too high; formation energies were 0.5 eV off for Schottky and Frenkel pairs, nearly all in halides, and a like calculation of neutral oxygen vacancies was 0.8 eV off."}, "notes": ["An electron that might trap itself beside it wasn't sought. Only the nearest neighbours are listed, so longer bonds may be left out.", "The remaining notes are on the crystal's structure and ground state.", "The gap in r²SCAN is typically 20 to 30% too narrow, by our tests."], "caution": "Some of these results are doubtful; see the notes after them.", "values": {"stable_charges": null, "transition_levels": null, "formation_energy_with_fermi_level_at_valence_band_top_eV": null, "formation_energy_with_fermi_level_in_mid_gap_eV": null}, "structure": {"cell": {"a": 5.521, "b": 8.255, "c": 8.725, "alpha": 92.8, "beta": 95.91, "gamma": 97.33}, "sites": [["Ca", "2i", 0.2079, 0.3392, 0.0381], ["Ca", "2i", 0.258, 0.5442, 0.6525], ["Se", "2i", 0.225, 0.1774, 0.4207], ["Se", "2i", 0.2734, 0.9435, 0.8177], ["Se", "2i", 0.3242, 0.6899, 0.2396], ["O", "2i", 0.0054, 0.0222, 0.3112], ["O", "2i", 0.0484, 0.3147, 0.4782], ["O", "2i", 0.0484, 0.5733, 0.1788], ["O", "2i", 0.1819, 0.7547, 0.8702], ["O", "2i", 0.2486, 0.0731, 0.9628], ["O", "2i", 0.3674, 0.2668, 0.2798], ["O", "2i", 0.4114, 0.6267, 0.4159], ["O", "2i", 0.4903, 0.4178, 0.86]], "relaxed_in": "r²SCAN", "starting_structure": "a calculated one from the Materials Project"}, "ground_state": {"method": "r²SCAN", "program": "our DFT code", "energy_above_hull_meV_per_atom": 0, "magnetic_order": "none"}, "notes_on_the_results": {"notes": ["Charges from +2 to −4 were calculated, in a supercell of 78 atoms whose images lie 10.5 Å apart. There, at one mean-value k-point, away from Γ, VASP relaxed 41 defect structures with PBEsol, and then, with r²SCAN, the best at each charge that the defect held. A relaxation stops, often at its first step in the second functional, once it is predicted to gain under 4 meV more in the first or 8 meV in the second, and that gain is counted. One that runs out of steps may have up to 50 meV left. The size correction (after Kumagai and Oba) uses a static permittivity of 6.0 to 11.7 by axis. Of two sites it is on the one that is lowest at a charge of 0, by 0.18 eV in PBEsol. Its other charges were started only there, and on another site its levels may differ.", "The band edges are HSE06's, by our DFT code, 4.9 eV apart. Aligned by the mean electrostatic potential, HSE06's valence-band top lies 0.60 eV below r²SCAN's, and its conduction-band bottom 0.40 eV above r²SCAN's, whose gap is 3.93 eV with the supercell's settings. Unless it is said below, a deep level stays put while those edges move, so its depth changes by that edge's shift.", "The defect's levels aren't settled, since at a charge of −2 and −4 the whole cell rearranged. Started from the same rearrangement, the perfect supercell gains nothing that matters in PBEsol, so the rearrangement is the defect's own, and reaches too far for this cell.", "The study goes on without counting those runs of the defect, so none of the numbers below is settled. That leaves no calculated state at a charge of −4, though one there may be stable. It may lie far lower, so any formation energy below may be far too high, and any charge beyond those that were calculated is a guess. As the Fermi level rises through the gap, the defect's charge goes from +1 to 0, then −1, then −3. (+1/0) lies 0.58 eV above the valence-band top and 4.34 eV below the conduction-band bottom. (0/−1) lies 3.57 eV above the valence-band top and 1.35 eV below the conduction-band bottom. (−1/−3) lies 4.22 eV above the valence-band top and 0.70 eV below the conduction-band bottom. It takes more than one electron at once, but there the charge −2 lies 0.04 eV higher, so near that a negative U isn't shown.", "At a charge of 0, with two unpaired electrons and 87% of the atoms' spin on one Ni, it has 5 O at 2.06 Å, where Ca had 8 O at 2.40 to 2.61 Å (of which 3 O are now 3.05 to 3.21 Å away), and lies 0.7 Å off the site. At a charge of −1, with three unpaired electrons and 64% of the atoms' spin on one Ni, it has 6 O at 1.96 to 2.21 Å, where Ca had 8 O at 2.40 to 2.61 Å (of which 2 O are now 3.10 to 3.32 Å away), and lies 0.5 Å off the site, and one O atom has moved 1.5 Å towards the defect's site. At a charge of +1, with one unpaired electron and 76% of the atoms' spin on one Ni, it has 5 O at 1.92 to 2.06 Å, where Ca had 8 O at 2.40 to 2.61 Å (of which 3 O are now 3.12 to 3.32 Å away), and lies 0.7 Å off the site. At a charge of −3, with one unpaired electron and 54% of the atoms' spin on one Se, it has 3 O at 1.89 to 2.00 Å and 1 Se at 2.19 Å, where Ca had 8 O at 2.40 to 2.61 Å (of which 5 O are now 3.02 to 4.21 Å away), and lies 1.7 Å off the site, and 2 O atoms have moved 0.9 to 1.1 Å away from the defect's site.", "Formation energy, not settled: 1.11 eV with the Fermi level in mid-gap (0.53 eV at the valence-band top and −1.64 eV at the conduction-band bottom), under the conditions of growth that favour the defect most, with chemical potentials, counted from the elements at 0 K, of −1.62 eV for Ni and −6.94 eV for Ca, in equilibrium with solid CaSe₂O₅ from the Materials Project and solid NiSeO₃ from the Materials Project. Where the energy is below zero, the defect would form until it had moved the Fermi level.", "At a charge of −1 the defect can capture a hole from the valence-band top, which frees 3.57 eV. Its luminescence isn't settled, since its levels aren't, so these numbers are only for information. The atoms then rearrange, by 11.8 amu^½ Å in mass-weighted distance, and give 2.32 eV to phonons, so the emission peaks at 1.25 eV. Of that relaxation, 0.25 eV is the correction for the cell's size, mostly for the ions' polarisation beyond it. The motion and its forces are only those within the cell. An atom moves by 1.5 Å or more, so that distance is too long if a like site lies nearer. By the forces that set off that motion, the phonons' mean energy is 27 meV, and so the Huang–Rhys factor is 87. That makes the band 0.59 eV wide at half its height in the cold, and 0.85 eV at 300 K. The two states' parabolas cross 0.17 eV up, which is the classical barrier to capture without light. Any error in HSE06's gap passes into these energies.", "At a charge of −2, −3 and −4 at least one starting structure didn't settle, or rearranged the whole cell, and is left out. Where Ni has a partly filled d or f shell, its levels are less sure, since r²SCAN misplaces such a shell. The spin isn't settled, since with three unpaired electrons the charge of +1 lies only about 0.15 eV higher than with one.", "These further numbers aren't settled. States at a charge of −2 and −4 aren't counted, since the whole cell rearranged. If they are counted, then by r²SCAN's own states, at +2, +1, 0, −1, −2, −3 and −4, (0/−2) lies 1.63 eV below the conduction-band bottom, and (−2/−4) lies 0.59 eV below the conduction-band bottom."]}, "run_times": {"this_property": ["Our DFT code, r²SCAN single point (26 atoms, 24 k-points): 18 s on 4 vCPUs (AMD EPYC).", "Our DFT code, HSE06 single point with band energies (26 atoms, 18 k-points, bands at 2 k-points): 3.3 min on 16 vCPUs (AMD EPYC).", "Our DFT code, r²SCAN single point with band energies (26 atoms, 64 k-points, bands at 4 k-points): 13 s on 16 vCPUs (AMD EPYC).", "Our DFT code, r²SCAN DFPT Γ-point phonons, permittivity and Born charges with their ground state (26 atoms, 24 k-points, further k-points of its own for the field's response): 90 s on 16 vCPUs (AMD EPYC).", "pydefect, finite-size charge corrections, 42 runs: 2 to 4 s each on 4 vCPUs (AMD EPYC), summing to 95 s.", "Its runs, timed or not, include those on the perfect crystal, and any on an element, but not those behind its hull of competing phases."]}}